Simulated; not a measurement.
{"formula": "Ti4VFe3", "space_group": "P4/mmm", "property": "electric field gradients and quadrupole couplings", "method": {"name": "r²SCAN", "program": "dft", "known_error": "In our tests on 74 crystals, none a known magnet or with a U, 83 quadrupole couplings lay typically 10% from the measured ones, but small ones can be far off, and in four salts with nearly degenerate d orbitals Fe's Mössbauer splittings were mostly 1.6 to 3 times too large."}, "notes": ["The gradients are for atoms at rest. Vzz is the tensor's principal value of largest size. A coupling is the size of eQVzz/h, for the isotope's tabulated quadrupole moment Q (Stone, IAEA, INDC(NDS)-0833, 2021). A site's number counts its element's sites in the structure's order.", "The gradients are those of the magnetic state, whose order, uneven filling of the orbitals or slight distortion can give a site a gradient or an asymmetry that the structure's symmetry forbids. Where it makes a site's atoms differ, the largest is given. An NQR line leaves out the hyperfine field of that order, which would split it.", "The remaining notes are on the crystal's structure and ground state.", "r²SCAN puts the magnetic metals Cr, Fe and Co too low in energy beside many of their compounds, so one that has been made can seem unstable, most of all where that element is among its competing phases.", "r²SCAN can give a metal moments that are too large, or that the real one lacks, and can choose the wrong order."], "caution": "Some of these results are doubtful; see the notes after them.", "values": {"sites": {"Ti1": {"Vzz_1e21_V_per_m2": null}, "Ti2": {"Vzz_1e21_V_per_m2": 0.19, "asymmetry": 0.0, "isotope": "49Ti", "quadrupole_coupling_size_MHz": 1.11, "highest_NQR_line_MHz": 0.238}, "V": {"Vzz_1e21_V_per_m2": 4.8, "asymmetry": 0.0, "Vzz_axis": "along c", "isotope": "51V", "quadrupole_coupling_size_MHz": 6.03, "highest_NQR_line_MHz": 1.29}, "Fe1": {"Vzz_1e21_V_per_m2": -1.21, "asymmetry": 0.0}, "Fe2": {"Vzz_1e21_V_per_m2": -1.38, "asymmetry": 0.0}}}, "structure": {"cell": {"a": 2.974, "c": 12.168}, "sites": [["Ti", "2g", 0, 0, 0.1398], ["Ti", "2g", 0, 0, 0.3799], ["V", "1c", 0.5, 0.5, 0], ["Fe", "1d", 0.5, 0.5, 0.5], ["Fe", "2h", 0.5, 0.5, 0.2592]], "relaxed_in": "r²SCAN", "starting_structure": "a calculated one from the Alexandria database"}, "ground_state": {"method": "r²SCAN", "program": "dft", "energy_above_hull_meV_per_atom": 14, "magnetic_order": "antiferromagnetic"}, "notes_on_the_results": {"notes": ["In 10²¹ V/m², Vzz comes out as +0.17 (asymmetry 0.00) at Ti1. That isn't given as a value, since it changes much with the k-points.", "By Löwdin's projections, V's d orbitals hold 3.94 electrons, and dxy + dx²−y² − (dxz + dyz)/2 − dz² is +0.09, with z along the axis of Vzz. These counts move charge from anions to cations, so they compare only between sites with like neighbours, and to about 0.03 electron. A positive imbalance makes Vzz more positive, but uneven p orbitals, which aren't counted, often outweigh it.", "At Ti2, Fe1 and Fe2, a coarser mesh of k-points may change the gradient by up to a quarter, or by 0.04 × 10²¹ V/m² where it is small."]}, "run_times": {"this_property": ["r²SCAN single point with electric field gradients, 2 runs (16 atoms, spin-polarised): 51 s (392 k-points) and 94 s (864 k-points) on 16 vCPUs (AMD EPYC).", "r²SCAN single point (16 atoms, 392 k-points, spin-polarised): 64 s on 16 vCPUs (AMD EPYC).", "Together these used 56 vCPU-minutes."]}}